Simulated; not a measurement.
{"formula": "MnPtGa", "space_group": "P6_3/mmc", "property": "dilute substitutional solute", "of": {"solute": "Si"}, "method": {"name": "r²SCAN supercell, relaxed in a fixed cell and corrected for its strain", "program": "dft", "known_error": "In pure non-magnetic metals, plain r²SCAN missed 22 measured heats of solution by 0.13 eV on average and up to 0.5, 32 changes of volume by 0.6 Å³ and up to 3.8, with transition metals' the worst, and 18 bindings with a vacancy by 0.07 eV and up to 0.2, and all three heats at saturation were 0.3 to 0.7 eV too high; no compound was checked; no magnet was checked in this functional."}, "notes": ["One atom of Si took the place of one of Ga or Pt or Mn in a ferromagnetic supercell of 48 atoms that repeats every 9.3 Å, and the atoms were relaxed in the fixed cell. Each of three unlike sites was calculated.", "The values leave out spin–orbit coupling.", "The remaining notes are on the crystal's structure and ground state.", "r²SCAN can give a metal moments that are too large, or that the real one lacks, and can choose the wrong order.", "r²SCAN's large moments on Mn made several metals' volumes over 5% too large in our tests."], "caution": "Some of these results are doubtful; see the notes after them.", "values": {"replaces": "Ga", "heat_of_solution_from_its_element_eV": -0.48, "chemical_potential_of_the_replaced_atom_for_that_heat_from_its_element_eV": -0.45, "heat_of_solution_at_saturation_eV": 0.0, "change_of_volume_Å3_per_solute_atom": -2.4}, "structure": {"cell": {"a": 4.326, "c": 5.577}, "sites": [["Mn", "2a", 0, 0, 0], ["Pt", "2c", "1/3", "2/3", 0.25], ["Ga", "2d", "1/3", "2/3", 0.75]], "relaxed_in": "r²SCAN", "starting_structure": "a measured one from the Crystallography Open Database"}, "ground_state": {"method": "r²SCAN", "program": "dft", "energy_above_hull_meV_per_atom": 0, "magnetic_order": "ferromagnetic"}, "notes_on_the_results": {"notes": ["Its heat of solution on Ga is −0.48 eV, counted from Si (space group Fd-3m), so dissolving it gives off heat. That is for the growth of the host that favours the solute most, with a chemical potential, counted from the element at 0 K, of −0.45 eV for Ga, in equilibrium with solid MnPt from the Materials Project. The heat would be 0.77 eV on Pt and 1.32 eV on Mn, in the growth that favours each. So those differences needn't be site preferences. The Si prefers the site of Ga to that of Pt by 1.75 eV where the host is grown poorest in Ga or Mn, and the site of Ga to that of Pt by 1.01 eV where it is poorest in Pt. At saturation the heat on Ga is 0.00 eV, with chemical potentials, counted from the elements at 0 K, of −0.35 eV for Si and −0.32 eV for Ga, in equilibrium with solid MnPtSi (structure by analogy). That heat depends on how stable solid MnPtSi really is, for which only a predicted structure was used. With little or no cost even then, it may dissolve far beyond the dilute limit, or form a compound that isn't listed.", "With the Si on Ga, relaxing moves the nearest atoms: 5 Pt by 0.10 Å inwards on average; 6 Mn by 0.01 Å outwards. The Si stays on the site, and as nearest neighbours has 5 Pt at 2.40 to 2.67 Å and 6 Mn at 2.87 Å. By the cell's stress and the host's bulk modulus, each atom of Si would shrink the crystal by 2.4 Å³, or 16% of a mean atom's volume. The Si has next to no moment. It leaves the crystal's net moment as it is.", "On Pt the Si would change the volume by +0.0 Å³, and has 5 Ga at 2.50 to 2.87 Å and 6 Mn at 2.82 to 2.85 Å. On Mn it would change the volume by +3.1 Å³, ends 0.58 Å off the site, and has 4 Pt at 2.45 to 2.75 Å, 3 Ga at 2.70 to 2.92 Å and 2 Mn at 2.74 to 2.86 Å.", "No site between the atoms was calculated. Each cell was relaxed again after the Si had been pushed 0.3 Å off its place, so that no symmetry could hold it. That lowered the cell's energy by 0.03 eV for the lone Si on Mn, and the results above are for that form. A lower form may still have been missed. Zero-point motion and the entropy of vibrations are left out."]}, "run_times": {"this_property": ["Choice of a supercell: 2 s on 16 vCPUs (Intel Xeon).", "r²SCAN single point (6 atoms, 1,536 k-points, spin-polarised): 3.2 min on 4 vCPUs (Intel Xeon 6975P-C).", "r²SCAN single point, 6 runs (spin-polarised): from 44 s (6 atoms, 1,536 k-points) to 9.1 min (48 atoms, 192 k-points) on 16 vCPUs, summing to 21 min.", "r²SCAN relaxation in a fixed cell, 10 runs (48 atoms, 3×3×3 k-mesh, spin-polarised): from 44 s (4 steps) to 4.9 min (9 steps) on 16 vCPUs, summing to 21 min.", "Together these used 11 vCPU-hours.", "Its runs, timed or not, include those on the perfect crystal, but not any shared ones behind its elements' energies and its competing phases."]}}